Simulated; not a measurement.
{"property": "core-level binding energies and their shifts (XPS)", "surface": "bare NiAl(110)", "species": "AlCl3 (aluminium trichloride), adsorbed whole. Its Al is bonded to 1 Ni of the surface; 2 of its Cl are each bonded to 1 Al of the surface.", "structure_from": "r²SCAN+rVV10 in our DFT code relaxed it, after a search with a learned potential. It's the lowest structure found in which the adsorbate stays whole, and its reactions, which may lead lower, weren't searched for. In that functional it lies at -1.82 eV from the clean slab and the free adsorbate.", "series": ["Core levels after adsorption of the methylaluminium chlorides on bare NiAl(110), changing the number of Cl", "Core levels after adsorption of compounds of Al on bare NiAl(110), changing the ligands", "Core levels after adsorption of the compounds MCl3 on bare NiAl(110), changing the central atom M", "Core levels after adsorption of AlCl3 on bare silicides and aluminides, changing the compound"], "slab": "The slab was cut from the bulk crystal, with 4 atomic layers. The lowest 2 are held at the bulk's places. Here its cell has 32 Ni, 33 Al and 3 Cl in all, on 0.92 nm², which makes 1.08 of the added species per nm².", "definition": "A binding energy is the energy that takes one electron out of that atom's core shell, with the other electrons relaxed and the nuclei held, as in the main line of an X-ray photoelectron spectrum (XPS). It counts from the Fermi level. For a shift from a gas, the clean face's work function is added. A shift is this line less the other, so that a positive one is a higher binding energy. Its initial-state part is the change in the depth of the shell's Kohn–Sham level without a hole, and its final-state part is the rest, which is negative where the hole is better screened. Satellites, multiplets and vibrations are left out.", "method": "Plane-wave PAW DFT in VASP 6.6.1, in r²SCAN, RPBE and PBEsol, all on that one structure, with a cutoff of 450 eV, real-space projectors, Gaussian smearing of 0.15 eV, a Γ-centred 3×3 mesh, and the Coulomb kernel cut off across the vacuum. The PAW files are Ni, Al_GW and Cl_GW. Each energy is the difference of two self-consistent total energies, with and without the hole (ΔSCF). The hole is spherical and has no spin, and the rest of the core is frozen. The runs have no spin. The electron goes to the Fermi level. Our own classical correction, for a charge and its mirror image with the calculated dipole, takes out the repulsion of the hole's periodic images. Charges are Bader's, from critic2, and count the hole's own. They're only a rough guide to a shift, since a hole makes its atom's basin swell, and the border between two atoms of one element moves easily. So a species' gain of Bader electrons overstates what the hole draws from the slab, most of all where its atom is bonded to the surface. A bond here is a distance within about 0.4 Å of the sum of two covalent radii.", "scale": "The calculation gives only differences, so each functional is made to match one measured line of each element, which no shift depends on: Al 2p3/2 at 72.7 eV from the Fermi level in aluminium (as given by Preobrajenski et al., 2021); Cl 2p3/2 at 207.39 eV in HCl gas (as given by Beach, 1985); Ni 2p3/2 at 852.8 eV from the Fermi level in NiAl (as given by Hsu et al., 1988).", "known_errors": "Our lab check was on faces of metals, clean and with atoms or small molecules. r²SCAN missed 19 measured shifts of the substrate's own top atoms by 0.07 eV on average, or 20% of their mean size (RPBE by 0.06 eV and PBEsol by 0.06 eV), and by 0.1 at most, and had the right sign in 15 of the 15 of 0.2 eV or more. It missed 34 binding energies by 0.20 eV on average, or 0.05% (RPBE by 0.26 eV and PBEsol by 0.27 eV), and by 0.7 at most. In a change of those from one species or surface to another it missed by 0.29 eV, or 23% of the changes' mean size. That met our own marks. It had no case like this one, with such a species on this sort of substrate, so these values' errors may be larger. The scale of Al is set in a metallic crystal, and carries over to other materials less well. On such scales r²SCAN's binding energies of gases were off from measurements by -0.1 to +0.1 eV for Sn, -1.2 to -0.3 eV for Ti, -1.1 to -0.3 eV for Cr, +0.3 to +0.4 eV for Fe and +0.2 to +0.9 eV for Co (at most 0.3%), and no other element was tested. A distance between such a line and another element's has that error too, and shifts between like compounds should be surer. On the molecules by which we chose the PAW files, r²SCAN's shifts differed on average from those of all-electron PySCF, whose whole core relaxes, by 0.15 eV for Al (6%; 6 molecules; 0.09 eV in the final-state part alone), 0.09 eV for Cl (3%; 7 molecules; 0.03 eV in the final-state part alone) and 0.08 eV for Ni (8%; 3 molecules; 0.23 eV in the final-state part alone). In tests on Al, Cu or Ru, a line moved by 0.02 eV on average and 0.07 at most with the holes twice as far apart, at the same coverage (6 holes, in PBEsol); by 0.01 eV on average and 0.02 at most with a finer k-mesh (6 holes, in PBEsol); by 0.04 eV on average and 0.14 at most with a cutoff of 600 eV and exact projectors (6 holes, in r²SCAN). At the top of a tall species the holes' distance moved one by 0.11 eV. No thicker slab of a metal was tested. No shift of a surface species from a free molecule was checked against measurements, and such a one also has the error of the face's vacuum level. The lines are for this coverage, and include the field of the species in the other cells. In three PBEsol tests outside metals, a quarter of the coverage moved a line by 0.14 to 0.37 eV, or 14 to 27% of the species' change to the vacuum level. A line also depends on its structure: bonds 0.02 Å shorter moved one molecule's Hf 4f by 0.22 eV.", "substrate": {"about": "Its own lines are of a hole in a supercell of 128 atoms of the bulk crystal, at the slab's calculated lattice. The scales' crystals have lattices of their own, so even a pure metal's line can differ a little from the one that sets its scale.", "binding_energy_eV": {"Ni 2p3/2": {"r²SCAN": 852.87, "RPBE": 852.87, "PBEsol": 852.87}, "Al 2p3/2": {"r²SCAN": 72.42, "RPBE": 72.48, "PBEsol": 72.46}}, "clean_face's_work_function_eV": {"r²SCAN": 4.83, "RPBE": 4.62, "PBEsol": 4.81}, "work_function_with_the_species_in_r²SCAN_eV": 5.42}, "lines": [{"line": "Al 2p3/2", "atom": "Al1", "which_is": "Al in AlCl3, bonded to 3 Cl, and to Ni of the surface", "atoms_like_it_with_itself": 1, "bond_lengths_ang": {"Cl": [2.11, 2.25, 2.25], "surface Ni": [2.32]}, "height_over_the_clean_face's_outermost_heavy_atom_ang": 2.1, "binding_energy_eV": {"r²SCAN": 73.94, "RPBE": 73.88, "PBEsol": 73.82}, "shifts": [{"from": "the substrate's own line", "eV": {"r²SCAN": 1.52, "RPBE": 1.41, "PBEsol": 1.36}, "initial-state_part_in_r²SCAN_eV": 1.08, "final-state_part_in_r²SCAN_eV": 0.44}, {"from": "free AlCl3's Al bonded to 3 Cl", "eV": {"r²SCAN": -3.87, "RPBE": -3.89, "PBEsol": -3.78}, "initial-state_part_in_r²SCAN_eV": -1.0, "final-state_part_in_r²SCAN_eV": -2.87}], "in_r²SCAN": {"bader_charge_without_and_with_the_hole_e": [2.23, 1.64], "species'_gain_of_bader_electrons_with_the_hole": 1.27, "correction_for_the_hole's_images_already_included_eV": -0.03}}, {"line": "Cl 2p3/2", "atom": "Cl2", "which_is": "Cl in AlCl3, bonded to Al, and to Al of the surface", "atoms_like_it_with_itself": 2, "bond_lengths_ang": {"Al": [2.25], "surface Al": [2.46]}, "height_over_the_clean_face's_outermost_heavy_atom_ang": 2.6, "binding_energy_eV": {"r²SCAN": 198.91, "RPBE": 198.92, "PBEsol": 198.94}, "shifts": [{"from": "free AlCl3's Cl bonded to Al", "eV": {"r²SCAN": -2.7, "RPBE": -2.8, "PBEsol": -2.69}, "initial-state_part_in_r²SCAN_eV": 0.02, "final-state_part_in_r²SCAN_eV": -2.72}], "in_r²SCAN": {"bader_charge_without_and_with_the_hole_e": [-0.85, -0.13], "species'_gain_of_bader_electrons_with_the_hole": 0.42, "correction_for_the_hole's_images_already_included_eV": -0.05}}, {"line": "Cl 2p3/2", "atom": "Cl3", "which_is": "Cl in AlCl3, bonded to Al", "atoms_like_it_with_itself": 1, "bond_lengths_ang": {"Al": [2.11]}, "height_over_the_clean_face's_outermost_heavy_atom_ang": 3.5, "binding_energy_eV": {"r²SCAN": 198.51, "RPBE": 198.55, "PBEsol": 198.55}, "shifts": [{"from": "free AlCl3's Cl bonded to Al", "eV": {"r²SCAN": -3.09, "RPBE": -3.18, "PBEsol": -3.08}, "initial-state_part_in_r²SCAN_eV": -1.07, "final-state_part_in_r²SCAN_eV": -2.02}], "in_r²SCAN": {"bader_charge_without_and_with_the_hole_e": [-0.81, -0.04], "species'_gain_of_bader_electrons_with_the_hole": 0.48, "correction_for_the_hole's_images_already_included_eV": -0.16}}, {"line": "Ni 2p3/2", "atom": "Ni4", "which_is": "surface Ni bonded to 6 Al and 4 Ni, and to Al of the species", "atoms_like_it_with_itself": 1, "bond_lengths_ang": {"Al": [2.39, 2.39, 2.48, 2.48, 2.51, 2.51], "Ni": [2.75, 2.75, 2.87, 2.9], "species Al": [2.32]}, "height_over_the_clean_face's_outermost_heavy_atom_ang": -0.2, "binding_energy_eV": {"r²SCAN": 853.25, "RPBE": 853.2, "PBEsol": 853.17}, "shifts": [{"from": "the substrate's own line", "eV": {"r²SCAN": 0.37, "RPBE": 0.32, "PBEsol": 0.3}, "initial-state_part_in_r²SCAN_eV": 0.32, "final-state_part_in_r²SCAN_eV": 0.05}], "in_r²SCAN": {"bader_charge_without_and_with_the_hole_e": [-2.42, -1.66], "correction_for_the_hole's_images_already_included_eV": 0.0}}, {"line": "Al 2p3/2", "atom": "Al5", "which_is": "surface Al bonded to 6 Ni and 2 Al, and to Cl of the species", "atoms_like_it_with_itself": 2, "bond_lengths_ang": {"Ni": [2.49, 2.5, 2.51, 2.53, 2.66, 2.67], "Al": [2.87, 2.89], "species Cl": [2.45]}, "height_over_the_clean_face's_outermost_heavy_atom_ang": 0.2, "binding_energy_eV": {"r²SCAN": 72.89, "RPBE": 72.92, "PBEsol": 72.91}, "shifts": [{"from": "the substrate's own line", "eV": {"r²SCAN": 0.46, "RPBE": 0.44, "PBEsol": 0.45}, "initial-state_part_in_r²SCAN_eV": 0.6, "final-state_part_in_r²SCAN_eV": -0.14}], "in_r²SCAN": {"bader_charge_without_and_with_the_hole_e": [1.71, 0.25], "correction_for_the_hole's_images_already_included_eV": 0.0}}], "agreement_of_the_functionals": {"shifts_whose_sign_they_agree_on": 6, "shifts_whose_sign_they_disagree_on": 0, "their_mean_span": "0.10 eV, or 5% of the shifts' mean size"}, "clean_face's_top_atoms'_binding_energies_in_r²SCAN_eV": ["Al bonded to 6 Ni and 4 Al, 0.0 Å deep: 72.25", "Ni bonded to 6 Al and 4 Ni, 0.2 Å deep: 852.50", "Al bonded to 8 Ni and 6 Al, 2.1 Å deep: 72.27", "Ni bonded to 8 Al and 6 Ni, 2.1 Å deep: 852.83"], "structure": {"about": "In Å, with z along the outward normal. The atoms with lines are numbered, and the rest of the species and the slab's nearest atoms follow.", "cell_ang": [[11.43, 0.0, 0.0], [-5.715, 8.082, 0.0], [0.0, 0.0, 20.0]], "atoms": ["Al1 0.00 0.00 0.00", "Cl2 -1.27 -1.79 0.51", "Cl3 1.63 0.01 1.34", "Ni4 0.22 0.00 -2.31", "Al5 -1.22 2.03 -1.94", "Cl -1.27 1.79 0.51", "Al -1.23 0.00 -4.21", "Al 1.65 0.00 -4.23", "Al -1.22 -2.03 -1.93", "Al 1.64 -2.02 -2.13", "Al 1.64 2.02 -2.13", "Ni 0.21 4.03 -2.32", "Ni -2.66 4.04 -2.31", "Ni -2.68 0.00 -2.33", "Ni 0.19 2.00 -4.20", "Ni -2.64 2.02 -4.19", "Ni 0.19 -2.01 -4.20", "Ni 3.09 0.00 -2.31", "Al -4.11 2.03 -2.11", "Al -1.22 4.04 -4.20"]}, "run_times": ["the ground state of a slab in VASP, in PBEsol and then RPBE and then r²SCAN (68 atoms): 893 s on 16 vCPUs (AMD EPYC).", "a core hole of a slab in VASP, in PBEsol and then RPBE and then r²SCAN, 5 runs (68 atoms): 697 to 1,079 s each on 16 vCPUs (AMD EPYC, Intel Xeon)."]}